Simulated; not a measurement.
{"formula": "MgCu9Sb2", "space_group": "R-3m", "property": "optical response and colour of a metal", "method": {"name": "r²SCAN", "program": "dft", "known_error": "In our tests on 21 metals, its reflectance near 633 nm missed the measured one by 4 percentage points in the median, but by 19 to 28 in copper, TiN and AuAl₂, and in an earlier test by 38 in VN."}, "notes": ["The spectrum is that of independent particles, without local fields or spin–orbit coupling. The free electrons' damping isn't calculated, but taken as 0.1 eV. The transitions between bands are smeared by 0.1 eV, and their lifetimes, which would smooth peaks and dips, are left out.", "A reflectance is a flat surface's at normal incidence, and the colour is that of its mirror reflection in daylight. They and ε are means over polarisations. The film is free-standing and has that mean ε, and the sunlight is AM1.5G. The sphere is far smaller than the wavelength, and a value for a range is a mean over photon energy.", "r²SCAN puts the filled d bands of Cu too high, so any transitions from them begin too low, in a true metal by some tenths of an eV.", "The lowest plasmon is taken as the first energy at which ε₁ rises through zero with an ε₂ under 2, or under 5 if that zero is sharp. The strongest peak of energy loss can lie far higher. Over 8 eV ε₁ often grazes zero, so the plasmon can be many eV wide, and another zero could have counted. Its energy hasn't been tested against measurement."], "values": {"unscreened_plasma_energy_of_free_electrons_eV": 4.27, "least_unscreened_plasma_energy_over_polarisations_eV": 3.93, "polarisation_of_plasmon_and_onset": "along c", "lowest_plasmon_eV": 13.8, "interband_onset_eV": null, "reflectance_percent": {"450 nm": 66, "550 nm": 69, "633 nm": 73, "650 nm": 74}, "permittivity_at_633_nm": {"ε1": -17, "ε2": 19}, "interband_ε2": {"0.5 eV": 163, "0.75 eV": 88, "1 eV": 62, "1.25 eV": 41, "1.5 eV": 32, "2 eV": 18, "3 eV": 10, "5 eV": 6.2}, "plasmonic_quality_−ε1/ε2_at_633_nm": 0.87, "colour_CIELAB": {"L*": 87, "a*": 2, "b*": 3, "C*": 4}, "sunlight_absorbed_by_an_opaque_piece_percent": 27, "daylight_through_a_10_nm_film_percent": 23, "width_of_hyperbolic_range_eV": 0.0, "absorption_of_a_small_sphere_in_water_um2_per_um3": {"400 to 700 nm": 15, "700 to 1350 nm": 2.8}, "mean_interband_ε2_from_800_to_2500_nm": 69}, "structure": {"cell": {"a": 4.951, "c": 24.805}, "sites": [["Mg", "3a", 0, 0, 0], ["Cu", "3b", 0, 0, 0.5], ["Cu", "6c", 0, 0, 0.3325], ["Cu", "18h", 0.1669, 0.8331, 0.2523], ["Sb", "6c", 0, 0, 0.1279]], "relaxed_in": "r²SCAN", "starting_structure": "a calculated one from the Alexandria database"}, "ground_state": {"method": "r²SCAN", "program": "dft", "energy_above_hull_meV_per_atom": 142, "magnetic_order": "none"}, "notes_on_the_results": {"notes": ["The free electrons' plasma energy is 4.27 eV (3.9 across c and 4.9 along c). The plasmon is given for light polarised along c, where the crystal conducts best. With the transitions between bands, the lowest plasmon lies at 13.80 eV, where that polarisation's ε₁ rises through zero and ε₂, with the free electrons' part, is 1.0.", "For light polarised along c, the ε₂ of the transitions between bands is already over 1 at 0.3 eV, the lowest energy that is looked at, so no onset is given. A clear window, in which it stays under 1 just above the plasmon, is looked for only where the plasmon lies under 5 eV.", "At 633 nm, depending on the polarisation, it reflects 71% across c and 77% along c, a contrast of 6 points.", "The absorption of a small sphere of it in water has no strong, clear peak between 0.5 and 5 eV, but rises to 86 μm² per μm³ by 5 eV. The sphere's plasmon needs ε₁ near −3.5 and a small ε₂."]}, "run_times": {"this_property": ["r²SCAN single point with independent-particle optics (12 atoms, 392 k-points, 161 bands, k·p interpolation between the k-points): 3.3 min on 4 vCPUs (Intel Xeon)."]}}